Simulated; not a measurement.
{"material": "amorphous SiO₂/largely crystalline HfO₂ with an oxide layer of 75% Ta and 25% Pm", "family": "dipole layers between amorphous silica and largely crystalline hafnia", "design": {"dopant": "Pm", "codopant": "Ta", "share": 75}, "added_cations_1e14_per_cm2": {"Pm": 1.81, "Ta": 5.44}, "method": "Learned potentials made this structure. NEP89 quenched the two films, and PET-MAD relaxed them, and then, with every mass set to 25 u, melted the middle of the stack at 5000 K, held it at 3200 K for 4.5 ps, cooled it to 1400 K in 9 ps and then to 100 K, and relaxed it. r²SCAN in our DFT code at 500 eV (PAW, Γ point, dipole correction) then relaxed it for up to 12 steps, towards 0.12 eV/Å. Atoms tagged 0 stayed where the potentials put them, and those tagged 2 moved as one body. The undoped stacks' and crystalline oxides' values were calculated beforehand in our DFT code, with the same PAW files. A threshold shift is the vacuum step of a blank, which is the same stack with a layer of HfO₂, less this stack's. The learned potential is poor for open 4f shells, so it melted La in place of Pm, and only the DFT relaxation tells the two apart. There Pm is trivalent, with its 4f electrons held in the core, so their levels are left out of the gap.", "check_against_measurements": "This method missed its check: for six elements, differences between mean shifts were 0.32 V off, where 0.25 was allowed and predicting no change gives 0.44. That supports a large change's direction, and not its size. The other quantities are unchecked. No measured shift was compared for Pm.", "limits": "There is no silicon channel, gate metal or fixed charge, and the layer was put at the interface by hand. The potentials have no explicit long-range electrostatics. PET-MAD's energies favour large dipoles more than r²SCAN's do, so it probably exaggerates differences between layers. The slab's free faces can set its gap. The melt's height is fixed by an assumed volume for each oxide, which the added thickness mostly repeats.", "note": "This is one small glass. Its step scatters from glass to glass by 0.6 to 1.2 V, depending on the layer, so only the mean of many is a prediction. A state's shares are as our DFT code divides it among the atoms, and another division would give other shares.", "caution": "Some of these results are doubtful; see the notes after them.", "zero_of_the_shifts": "The blank only adds HfO₂ to HfO₂, which should shift nothing, yet its vacuum step lies 0.26 ± 0.05 V from that of the stack with no layer, for an unknown cause. So the zero of these shifts is unsure by about that much, and those from the blank were mostly more negative than the measured ones. This layer's mean shift is negative from the blank and positive from the stack with no layer, so the calculation doesn't show which way it moves a threshold.", "threshold_shift_of_all_cells_V": {"mean": -0.23, "standard_error": 0.068, "cells": 128, "mean_from_the_stack_with_no_layer": 0.035}, "r2SCAN": {"vacuum_step_hafnia_less_silica_eV": -0.463, "slab_gap_eV": 3.648, "highest_filled_state_shares": {"O": 0.95, "Si": 0.0, "Hf": 0.05, "Ta": 0.0, "Pm": 0.0}, "lowest_empty_state_shares": {"O": 0.33, "Si": 0.0, "Hf": 0.06, "Ta": 0.6, "Pm": 0.01}, "threshold_shift_V": -0.553, "largest_force_left_eV_per_angstrom": 0.079, "dopants": {"Pm": {"effective_coordination_number": 4.64, "oxygen_bond_angstrom": 2.317, "share_of_its_oxygens_on_Si": 0.4, "share_of_its_oxygens_on_Hf": 0.5}, "Ta": {"effective_coordination_number": 5.11, "oxygen_bond_angstrom": 1.947, "share_of_its_oxygens_on_Si": 0.37, "share_of_its_oxygens_on_Hf": 0.5}}, "Si_O_Si_bridges": 41, "oxygens_on_one_Si": 14, "O_O_bonds": 0}, "structure_from_the_learned_potentials": {"cell_angstrom": [10.5, 10.5, 30.0], "elements": "O Si O O O Si Si Si Si O O Si O O O O Si O O O O O O Si O Si O O O O O Si O O O O Si O O Si O O Si O Si Si O O O Si Si Si Si O Si Si O Si O O O Si Si O O O O O O O O O O Hf O O O Hf Hf Hf O O O Hf O O O O Hf Hf Hf Hf O Hf Hf O O O O O Hf Hf O O O Hf Hf Hf O O O O O O O Hf O O O O O O O Hf O O Hf Hf Hf O O Hf O O O O Hf O O O O O O Hf O Ta O O O Ta O O O O O O Ta Ta O O Ta Pm O O Pm Ta O O O O", "tags": "10011101111111000001100011010111011110101011100001010001110100000111000122221112212121111111212211222121222122221112111221121212211122112211221211111111111111111111111111", "positions_angstrom": [[4.593, 9.04, 12.793], [4.524, 10.298, 6.043], [1.972, 4.996, 6.589], [3.325, 0.167, 9.932], [8.062, 6.809, 18.066], [10.446, 3.449, 16.586], [3.104, 3.962, 7.16], [7.252, 2.331, 11.92], [5.569, 8.609, 11.519], [0.995, 8.646, 10.388], [0.156, 3.43, 11.996], [0.858, 9.599, 11.673], [3.43, 1.259, 12.53], [7.51, 2.681, 10.354], [4.598, 0.019, 7.681], [3.506, 0.895, 5.38], [0.924, 6.164, 7.055], [7.426, 4.479, 6.436], [9.435, 8.549, 8.753], [1.862, 5.183, 10.776], [7.14, 8.987, 11.826], [1.912, 10.171, 6.985], [0.801, 6.593, 8.624], [9.848, 1.529, 6.388], [1.886, 9.265, 12.892], [5.674, 5.516, 11.635], [3.828, 8.836, 5.819], [7.859, 0.891, 12.333], [4.62, 3.964, 6.492], [3.61, 9.729, 15.096], [4.42, 4.671, 11.093], [10.487, 7.572, 9.621], [3.237, 8.404, 8.338], [9.269, 8.65, 16.679], [5.31, 7.048, 11.408], [0.083, 7.287, 18.702], [2.788, 1.23, 10.996], [7.57, 10.186, 7.637], [5.641, 2.428, 12.121], [2.565, 8.672, 6.863], [9.796, 9.62, 12.168], [9.697, 3.078, 6.794], [4.685, 2.019, 13.379], [2.902, 5.184, 15.638], [1.929, 6.23, 14.852], [2.15, 1.126, 6.263], [9.974, 0.565, 7.701], [9.91, 5.659, 6.671], [6.497, 2.114, 7.024], [3.086, 4.323, 10.224], [7.138, 0.727, 6.453], [8.343, 10.076, 11.559], [8.919, 4.444, 7.142], [8.658, 4.427, 8.761], [4.135, 9.626, 8.966], [7.348, 4.134, 9.654], [5.28, 9.162, 10.014], [3.223, 8.883, 13.775], [6.092, 4.233, 8.639], [1.257, 0.67, 11.324], [2.488, 2.455, 7.159], [8.942, 10.105, 8.519], [6.124, 3.7, 7.095], [1.508, 7.546, 6.381], [8.492, 1.073, 5.608], [7.036, 5.212, 10.805], [8.582, 0.044, 10.032], [9.943, 6.59, 10.773], [3.309, 4.565, 8.625], [6.03, 0.002, 5.507], [0.724, 1.404, 5.53], [2.79, 2.719, 10.427], [3.508, 2.863, 22.802], [5.258, 3.98, 23.083], [0.011, 5.39, 22.601], [5.251, 5.351, 24.552], [1.724, 6.795, 20.641], [6.872, 0.274, 20.523], [7.064, 5.627, 20.565], [7.011, 1.397, 24.193], [7.008, 0.14, 22.611], [8.701, 4.262, 20.942], [1.757, 0.101, 24.565], [6.638, 1.969, 16.175], [7.005, 8.114, 22.794], [5.549, 1.681, 20.213], [1.407, 9.811, 17.385], [1.343, 9.43, 20.746], [1.782, 8.473, 19.092], [5.323, 3.164, 18.993], [0.04, 5.746, 20.512], [1.88, 3.243, 19.16], [3.496, 5.391, 22.602], [8.674, 3.169, 19.089], [8.762, 3.979, 23.086], [8.755, 5.354, 24.553], [2.958, 7.399, 14.347], [8.074, 6.41, 15.312], [8.763, 0.101, 24.563], [5.258, 0.102, 24.566], [5.256, 9.232, 23.093], [3.55, 5.759, 20.486], [3.505, 0.139, 22.609], [7.096, 2.183, 18.109], [0.01, 2.864, 22.804], [3.502, 6.642, 24.187], [1.758, 3.981, 23.09], [10.379, 0.393, 20.559], [0.01, 0.142, 22.605], [0.004, 8.116, 22.797], [5.262, 2.544, 24.612], [1.75, 7.794, 24.616], [8.761, 6.844, 20.616], [5.509, 6.871, 20.19], [1.488, 3.678, 17.128], [3.509, 1.394, 24.193], [5.272, 4.363, 20.917], [8.705, 9.5, 20.985], [7.006, 4.402, 18.999], [1.761, 2.544, 24.62], [5.256, 7.792, 24.615], [1.209, 1.654, 19.994], [5.667, 1.237, 14.396], [7.003, 6.644, 24.182], [0.137, 0.272, 15.125], [7.001, 5.39, 22.597], [3.206, 0.264, 16.95], [8.756, 9.232, 23.089], [0.01, 1.393, 24.193], [5.09, 3.375, 16.762], [3.608, 4.434, 18.962], [8.766, 8.355, 19.181], [7.012, 2.865, 22.799], [8.752, 7.794, 24.614], [6.968, 9.381, 18.962], [1.914, 4.299, 20.938], [1.754, 9.232, 23.09], [3.504, 8.115, 22.803], [3.929, 3.202, 14.209], [3.327, 2.108, 18.011], [1.755, 5.352, 24.563], [8.759, 2.544, 24.62], [0.03, 4.187, 19.223], [0.004, 6.646, 24.186], [3.44, 7.282, 19.024], [3.311, 3.387, 16.115], [0.634, 6.648, 15.755], [3.6, 9.704, 18.742], [8.642, 1.586, 20.307], [9.336, 6.62, 16.67], [9.251, 5.564, 13.136], [9.488, 4.7, 17.036], [9.826, 10.086, 18.762], [7.484, 3.619, 15.41], [2.496, 1.713, 15.625], [1.439, 5.565, 13.456], [9.852, 10.476, 16.724], [7.757, 4.868, 14.03], [9.864, 2.123, 17.42], [6.103, 5.348, 13.208], [5.062, 8.49, 19.088], [6.163, 9.286, 15.612], [8.026, 0.431, 16.109], [10.468, 3.33, 15.011], [0.924, 1.887, 13.663], [0.302, 5.231, 11.99], [7.983, 3.354, 12.88], [5.265, 0.438, 16.836], [5.39, 9.408, 20.906], [5.45, 8.094, 17.301]]}, "structure_after_r2SCAN": {"cell_angstrom": [10.5, 10.5, 30.0], "elements": "O Si O O O Si Si Si Si O O Si O O O O Si O O O O O O Si O Si O O O O O Si O O O O Si O O Si O O Si O Si Si O O O Si Si Si Si O Si Si O Si O O O Si Si O O O O O O O O O O Hf O O O Hf Hf Hf O O O Hf O O O O Hf Hf Hf Hf O Hf Hf O O O O O Hf Hf O O O Hf Hf Hf O O O O O O O Hf O O O O O O O Hf O O Hf Hf Hf O O Hf O O O O Hf O O O O O O Hf O Ta O O O Ta O O O O O O Ta Ta O O Ta Pm O O Pm Ta O O O O", "tags": "10011101111111000001100011010111011110101011100001010001110100000111000122221112212121111111212211222121222122221112111221121212211122112211221211111111111111111111111111", "positions_angstrom": [[4.592, 9.084, 12.767], [4.524, 10.298, 6.043], [1.972, 4.996, 6.589], [3.282, 0.163, 9.915], [7.844, 6.994, 17.847], [10.193, 3.616, 16.259], [3.104, 3.962, 7.16], [7.177, 2.336, 11.875], [5.56, 8.63, 11.492], [0.992, 8.68, 10.327], [0.06, 3.469, 11.846], [0.799, 9.654, 11.584], [3.296, 1.326, 12.479], [7.506, 2.687, 10.324], [4.598, 0.019, 7.681], [3.506, 0.895, 5.38], [0.924, 6.164, 7.055], [7.426, 4.479, 6.436], [9.435, 8.549, 8.753], [1.839, 5.227, 10.753], [7.119, 8.998, 11.823], [1.912, 10.171, 6.985], [0.801, 6.593, 8.624], [9.848, 1.529, 6.388], [1.853, 9.353, 12.766], [5.633, 5.559, 11.592], [3.828, 8.836, 5.819], [7.822, 0.914, 12.305], [4.62, 3.964, 6.492], [3.476, 9.891, 14.938], [4.39, 4.686, 11.075], [10.488, 7.591, 9.595], [3.237, 8.404, 8.338], [9.023, 8.863, 16.421], [5.258, 7.086, 11.321], [-0.189, 7.542, 18.4], [2.707, 1.261, 10.926], [7.57, 10.186, 7.637], [5.551, 2.373, 11.969], [2.565, 8.672, 6.863], [9.757, 9.61, 12.111], [9.697, 3.078, 6.794], [4.577, 2.106, 13.255], [2.793, 5.384, 15.56], [1.803, 6.389, 14.75], [2.15, 1.126, 6.263], [9.974, 0.565, 7.701], [9.91, 5.659, 6.671], [6.497, 2.114, 7.024], [3.053, 4.351, 10.214], [7.138, 0.727, 6.453], [8.307, 10.094, 11.538], [8.919, 4.444, 7.142], [8.658, 4.427, 8.761], [4.135, 9.626, 8.966], [7.343, 4.146, 9.652], [5.3, 9.222, 10.0], [3.155, 8.977, 13.662], [6.092, 4.233, 8.639], [1.154, 0.734, 11.227], [2.488, 2.455, 7.159], [8.942, 10.105, 8.519], [6.124, 3.7, 7.095], [1.508, 7.546, 6.381], [8.492, 1.073, 5.608], [7.006, 5.24, 10.778], [8.558, 0.06, 10.014], [9.894, 6.635, 10.733], [3.309, 4.565, 8.625], [6.03, 0.002, 5.507], [0.724, 1.404, 5.53], [2.733, 2.747, 10.367], [3.235, 3.266, 22.451], [4.985, 4.382, 22.732], [-0.261, 5.793, 22.25], [4.979, 5.753, 24.201], [1.461, 7.141, 20.312], [6.616, 0.677, 20.129], [6.832, 5.965, 20.187], [6.738, 1.8, 23.841], [6.736, 0.543, 22.26], [8.451, 4.63, 20.589], [1.484, 0.503, 24.213], [6.432, 2.115, 16.102], [6.733, 8.517, 22.442], [5.19, 2.027, 20.066], [1.13, 10.059, 17.045], [1.089, 9.752, 20.428], [1.522, 8.739, 18.811], [5.052, 3.463, 18.8], [-0.226, 6.086, 20.166], [1.606, 3.552, 18.844], [3.224, 5.793, 22.25], [8.435, 3.45, 18.818], [8.489, 4.381, 22.735], [8.482, 5.756, 24.202], [2.863, 7.511, 14.224], [7.902, 6.629, 15.086], [8.491, 0.504, 24.212], [4.986, 0.504, 24.215], [4.983, 9.634, 22.742], [3.279, 6.079, 20.141], [3.232, 0.542, 22.258], [6.836, 2.242, 18.066], [-0.262, 3.266, 22.452], [3.229, 7.044, 23.836], [1.486, 4.384, 22.738], [10.134, 0.708, 20.232], [-0.263, 0.544, 22.254], [-0.268, 8.518, 22.445], [4.989, 2.946, 24.261], [1.478, 8.197, 24.265], [8.498, 7.202, 20.341], [5.263, 7.203, 19.86], [1.229, 3.835, 16.797], [3.237, 1.797, 23.841], [5.014, 4.735, 20.571], [8.434, 9.856, 20.636], [6.76, 4.631, 18.674], [1.488, 2.946, 24.269], [4.984, 8.194, 24.263], [0.972, 1.956, 19.662], [5.538, 1.313, 14.278], [6.731, 7.047, 23.831], [-0.138, 0.451, 14.784], [6.728, 5.792, 22.246], [2.966, 0.501, 16.711], [8.484, 9.634, 22.738], [-0.262, 1.795, 23.842], [4.924, 3.554, 16.596], [3.341, 4.709, 18.639], [8.476, 8.676, 18.884], [6.74, 3.267, 22.448], [8.479, 8.196, 24.262], [6.725, 9.687, 18.624], [1.634, 4.667, 20.588], [1.482, 9.634, 22.739], [3.231, 8.517, 22.451], [3.898, 3.36, 14.042], [3.061, 2.361, 17.712], [1.482, 5.754, 24.212], [8.487, 2.947, 24.268], [-0.229, 4.485, 18.898], [-0.268, 7.048, 23.835], [3.184, 7.563, 18.689], [3.16, 3.567, 15.902], [0.502, 6.872, 15.594], [3.281, 9.967, 18.476], [8.445, 1.94, 20.093], [9.145, 6.849, 16.464], [9.184, 5.596, 13.048], [9.302, 4.918, 16.692], [9.59, 10.363, 18.45], [7.332, 3.76, 15.389], [2.297, 1.917, 15.321], [1.35, 5.619, 13.396], [9.636, 10.678, 16.425], [7.686, 4.946, 13.98], [9.572, 2.328, 17.123], [6.03, 5.434, 13.166], [4.813, 8.795, 18.78], [5.926, 9.573, 15.36], [7.758, 0.568, 15.889], [10.192, 3.433, 14.694], [0.81, 1.992, 13.486], [0.23, 5.264, 11.922], [7.812, 3.396, 12.853], [5.012, 0.66, 16.686], [5.159, 9.781, 20.534], [5.22, 8.36, 17.02]]}, "notes_on_the_results": {"known_limit": "Where our DFT code holds a lanthanide's 4f shell in the core, it uses pslibrary's PAW files with an added f projector. That projector was set by agreement with VASP, so a repeat in VASP isn't wholly independent. "}, "run_times": ["melt and quench of 2 cells with the learned potential PET-MAD, 64 runs (170 atoms): 2,063 to 6,745 s each on 4 vCPUs (AMD EPYC, Intel Xeon).", "r²SCAN relaxation in our DFT code, 128 runs (170 atoms): 132 to 729 s each on 16 vCPUs (AMD EPYC, Intel Xeon).", "HSE06 single point in our DFT code, 4 runs (170 atoms): 686 to 1,830 s each on 16 vCPUs (AMD EPYC, Intel Xeon)."]}